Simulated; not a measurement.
{"formula": "C8H23Cl2N3V", "space_group": "Cc", "property": "effective masses", "method": {"name": "r²SCAN+rVV10 without spin–orbit coupling or phonons, as the bare bands' conductivity masses, averaged over each edge's carriers at 300 K", "program": "The DFT code and BoltzTraP2 26.3.1"}, "notes": ["A carrier's mass is the harmonic mean over directions.", "The distance to the next band is the least at one k-point, among the states within 0.1 eV of the edge.", "A density-of-states mass is that of one band with both spins which would hold as many carriers.", "The moments are held in their order, which a real crystal may have lost at 300 K. Another order, even of nearly the same energy, can halve or double a heavy mass.", "Values are capped at 50 mₑ. A heavier mass is only rough, and the interpolation's noise can make it far too light.", "Coordinates of k are in the reciprocal axes of the conventional cell.", "The remaining notes are on the crystal's structure and ground state.", "Without a U, the gap in r²SCAN+rVV10 of a compound with moments on an open d shell can be several times too narrow.", "r²SCAN+rVV10 can choose the wrong magnetic order, or give one to a crystal that really has none."], "caution": "Some of these results are doubtful; see the notes after them.", "structure": {"cell": {"a": 16.489, "b": 9.146, "c": 11.818, "beta": 127.44}, "sites": [["N", "4a", 0, 0.0994, 0], ["N", "4a", 0.1127, 0.1493, 0.489], ["N", "4a", 0.2415, 0.0653, 0.9745], ["H", "4a", -0.004, 0.4639, 0.4601], ["H", "4a", 0.0128, 0.3043, 0.5582], ["H", "4a", 0.0272, 0.0699, 0.1008], ["H", "4a", 0.0196, 0.2995, 0.2488], ["H", "4a", 0.0649, 0.3087, 0.0701], ["H", "4a", 0.075, 0.472, 0.327], ["H", "4a", 0.1528, 0.3238, 0.3471], ["H", "4a", 0.1865, 0.4966, 0.6006], ["H", "4a", 0.2065, 0.341, 0.7044], ["H", "4a", 0.1928, 0.2798, 0.8973], ["H", "4a", 0.2131, 0.026, 0.8758], ["H", "4a", 0.2631, 0.3501, 0.6165], ["H", "4a", 0.2971, 0.2662, 0.0824], ["H", "4a", 0.3179, 0.2373, 0.9537], ["H", "4a", 0.3202, 0.132, 0.5646], ["H", "4a", 0.3657, 0.0166, 0.1854], ["H", "4a", 0.3452, 0.4255, 0.4185], ["H", "4a", 0.37, 0.4438, 0.2923], ["H", "4a", 0.3938, 0.0092, 0.0619], ["H", "4a", 0.4062, 0.4142, 0.9173], ["H", "4a", 0.4342, 0.2012, 0.5006], ["H", "4a", 0.4369, 0.2012, 0.8691], ["H", "4a", 0.4662, 0.2084, 0.3827], ["V", "4a", 0.1188, 0.0288, 0.9877], ["C", "4a", 0.0055, 0.3455, 0.4656], ["C", "4a", 0.0863, 0.3536, 0.3414], ["C", "4a", 0.1002, 0.3053, 0.4764], ["C", "4a", 0.1951, 0.3777, 0.6079], ["C", "4a", 0.2635, 0.2221, 0.9768], ["C", "4a", 0.3365, 0.0151, 0.578], ["C", "4a", 0.3989, 0.4683, 0.401], ["C", "4a", 0.491, 0.2402, 0.4883], ["Cl", "4a", 0.0146, 0.1041, 0.7487], ["Cl", "4a", 0.2288, 0.1188, 0.2227]], "relaxed_in": "r²SCAN+rVV10", "starting_structure": "a measured one from the Crystallography Open Database"}, "values": {"electron_mass_mₑ": 26, "electron_masses_by_direction_mₑ": {"along c": 10, "normal to the bc plane": "over 50", "along b": "over 50"}, "electron_density_of_states_mass_mₑ": 9.1, "effective_density_of_conduction_states_at_300_K_per_cm3": 6.9e+20, "conduction_bottom_at": "near k = (0, 0.69, 0)", "distance_to_the_next_conduction_band_of_its_spin_eV": 0.0, "distance_to_the_conduction_bottom_of_the_other_spin_eV": 0.52, "hole_mass_mₑ": "over 50", "hole_masses_by_direction_mₑ": {"at 2° from c": 32, "at 2° from the normal to the bc plane": "over 50", "along b": "over 50"}, "hole_density_of_states_mass_mₑ": 11, "effective_density_of_valence_states_at_300_K_per_cm3": 9.8e+20, "valence_top_at": "zone-boundary point k = (1, 0, 0)", "distance_to_the_next_valence_band_of_its_spin_eV": 0.0, "distance_to_the_valence_top_of_the_other_spin_eV": 1.73}, "ground_state": {"method": "r²SCAN+rVV10", "program": "dft", "energy_above_hull_meV_per_atom": 114, "magnetic_order": "ferromagnetic", "kind_of_order_is_decided_in_this_method": false}, "notes_on_the_results": {"notes": ["The conduction band comes within 0.02 eV of its bottom at the zone-boundary point k = (1, 0, 0) too.", "Electrons, whose edge lies at a point near k = (0, 0.69, 0): 10.4 mₑ along c, 97 normal to the bc plane and 120 along b, with a harmonic mean of 26.2. Their band comes within 0.02 eV of that edge at the zone-boundary point k = (1, 0, 0), where the gap counts as direct. Their density-of-states mass, that of one band with both spins which would hold as many carriers as all their valleys do, is 9.13 mₑ. At the edge's own wavevector, the next band of its spin lies 0.10 eV higher. Among the states within 0.1 eV of the edge, that vertical distance falls to zero. The other spin's edge lies about 0.52 eV higher.", "Holes, whose edge lies at the zone-boundary point k = (1, 0, 0): 31.6 mₑ at 2° from c, 200 at 2° from the normal to the bc plane and 470 along b, with a harmonic mean of 77. Their density-of-states mass, that of one band with both spins which would hold as many carriers as all their valleys do, is 11.5 mₑ. At the edge's own wavevector, the next band of its spin lies 0.06 eV lower. Among the states within 0.1 eV of the edge, that vertical distance falls to zero. The other spin's edge lies about 1.73 eV lower.", "The gap of these bands, 2.32 eV, is well under HSE06's, 4.25, but HSE06 can overstate the gaps of such compounds, so either may be the nearer.", "The remaining notes are on the crystal's structure and ground state.", "Its volume ends 7% smaller than in the measured structure from which it began. The calculation leaves out thermal and zero-point expansion.", "The magnetic order is undecided, since the lowest states are too close to rank with confidence."], "on_the_method": {"known_error": "We have no test on magnets or on crystals of molecules or on bands as narrow as its electrons' and holes', whose masses depend strongly on the functional, and whose real carriers often hop as small polarons."}}, "run_times": {"this_property": ["r²SCAN+rVV10 single point with band energies, 5 runs (74 atoms, 4×4×4 k-mesh, spin-polarised): from 50 s (bands at 32 k-points) to 4.8 min (bands at 320 k-points) on 16 vCPUs, summing to 12 min.", "BoltzTraP2, band interpolation and Boltzmann transport (74 atoms, 8 bands, 99 irreducible k-points): 3 s on 4 vCPUs (AMD EPYC).", "Together these used 3.2 vCPU-hours."]}}